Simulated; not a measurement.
{"formula": "C18H20O2", "space_group": "P-1", "property": "electric field gradients and quadrupole couplings", "method": {"name": "r²SCAN+rVV10", "program": "dft", "known_error": "In our tests on 74 crystals, 83 quadrupole couplings of various elements lay typically 10% from the measured ones, and within 25% four times in five, though small ones can be far off."}, "notes": ["The gradients are for atoms at rest. Vzz is the tensor's principal value of largest size. A coupling is the size of eQVzz/h, for the isotope's tabulated quadrupole moment Q (Stone, IAEA, INDC(NDS)-0833, 2021). A site's number counts its element's sites in the structure's order.", "Our tests had no ²H. Where water or a CH₃, NH₃ or NH₄ group turns, a measured coupling is an average, and can be far smaller.", "The remaining notes are on the crystal's structure and ground state.", "In a crystal of molecules, the gap in r²SCAN+rVV10 was typically 35 to 45% narrower than by G₀W₀ in our tests."], "caution": "Some of these results are doubtful; see the notes after them.", "values": {"sites": {"C1": {"Vzz_1e21_V_per_m2": 0.41, "asymmetry": 0.29}, "C2": {"Vzz_1e21_V_per_m2": -3.73, "asymmetry": 0.29}, "C3": {"Vzz_1e21_V_per_m2": 0.44, "asymmetry": 0.94}, "C4": {"Vzz_1e21_V_per_m2": 2.78, "asymmetry": 0.07}, "C5": {"Vzz_1e21_V_per_m2": 2.69, "asymmetry": 0.13}, "C6": {"Vzz_1e21_V_per_m2": 1.96, "asymmetry": 0.24}, "C7": {"Vzz_1e21_V_per_m2": 1.83, "asymmetry": 0.37}, "C8": {"Vzz_1e21_V_per_m2": 2.2, "asymmetry": 0.42}, "C9": {"Vzz_1e21_V_per_m2": -0.52, "asymmetry": 0.32}, "C10": {"Vzz_1e21_V_per_m2": -0.67, "asymmetry": 0.4}, "C11": {"Vzz_1e21_V_per_m2": 2.25, "asymmetry": 0.37}, "C12": {"Vzz_1e21_V_per_m2": 2.04, "asymmetry": 0.28}, "C13": {"Vzz_1e21_V_per_m2": -3.53, "asymmetry": 0.06}, "C14": {"Vzz_1e21_V_per_m2": 2.82, "asymmetry": 0.07}, "C15": {"Vzz_1e21_V_per_m2": -0.48, "asymmetry": 0.82}, "C16": {"Vzz_1e21_V_per_m2": 0.69, "asymmetry": 0.63}, "C17": {"Vzz_1e21_V_per_m2": 2.72, "asymmetry": 0.17}, "C18": {"Vzz_1e21_V_per_m2": 2.36, "asymmetry": 0.16}, "H1": {"Vzz_1e21_V_per_m2": 2.69, "asymmetry": 0.01, "isotope": "2H", "quadrupole_coupling_size_MHz": 0.186, "highest_NQR_line_MHz": 0.14}, "H2": {"Vzz_1e21_V_per_m2": 2.86, "asymmetry": 0.09, "isotope": "2H", "quadrupole_coupling_size_MHz": 0.197, "highest_NQR_line_MHz": 0.152}, "H3": {"Vzz_1e21_V_per_m2": 2.89, "asymmetry": 0.06, "isotope": "2H", "quadrupole_coupling_size_MHz": 0.2, "highest_NQR_line_MHz": 0.153}, "H4": {"Vzz_1e21_V_per_m2": 3.85, "asymmetry": 0.14, "isotope": "2H", "quadrupole_coupling_size_MHz": 0.266, "highest_NQR_line_MHz": 0.209}, "H5": {"Vzz_1e21_V_per_m2": 2.71, "asymmetry": 0.02, "isotope": "2H", "quadrupole_coupling_size_MHz": 0.188, "highest_NQR_line_MHz": 0.141}, "H6": {"Vzz_1e21_V_per_m2": 2.74, "asymmetry": 0.01, "isotope": "2H", "quadrupole_coupling_size_MHz": 0.19, "highest_NQR_line_MHz": 0.143}, "H7": {"Vzz_1e21_V_per_m2": 2.72, "asymmetry": 0.01, "isotope": "2H", "quadrupole_coupling_size_MHz": 0.188, "highest_NQR_line_MHz": 0.142}, "H8": {"Vzz_1e21_V_per_m2": 2.79, "asymmetry": 0.02, "isotope": "2H", "quadrupole_coupling_size_MHz": 0.193, "highest_NQR_line_MHz": 0.145}, "H9": {"Vzz_1e21_V_per_m2": 2.76, "asymmetry": 0.02, "isotope": "2H", "quadrupole_coupling_size_MHz": 0.191, "highest_NQR_line_MHz": 0.144}, "H10": {"Vzz_1e21_V_per_m2": 2.89, "asymmetry": 0.07, "isotope": "2H", "quadrupole_coupling_size_MHz": 0.2, "highest_NQR_line_MHz": 0.154}, "H11": {"Vzz_1e21_V_per_m2": 3.36, "asymmetry": 0.13, "isotope": "2H", "quadrupole_coupling_size_MHz": 0.232, "highest_NQR_line_MHz": 0.182}, "H12": {"Vzz_1e21_V_per_m2": 2.88, "asymmetry": 0.09, "isotope": "2H", "quadrupole_coupling_size_MHz": 0.199, "highest_NQR_line_MHz": 0.154}, "H13": {"Vzz_1e21_V_per_m2": 2.72, "asymmetry": 0.03, "isotope": "2H", "quadrupole_coupling_size_MHz": 0.188, "highest_NQR_line_MHz": 0.142}, "H14": {"Vzz_1e21_V_per_m2": 2.86, "asymmetry": 0.08, "isotope": "2H", "quadrupole_coupling_size_MHz": 0.197, "highest_NQR_line_MHz": 0.152}, "H15": {"Vzz_1e21_V_per_m2": 2.69, "asymmetry": 0.02, "isotope": "2H", "quadrupole_coupling_size_MHz": 0.186, "highest_NQR_line_MHz": 0.14}, "H16": {"Vzz_1e21_V_per_m2": 2.82, "asymmetry": 0.08, "isotope": "2H", "quadrupole_coupling_size_MHz": 0.195, "highest_NQR_line_MHz": 0.15}, "H17": {"Vzz_1e21_V_per_m2": 2.9, "asymmetry": 0.06, "isotope": "2H", "quadrupole_coupling_size_MHz": 0.201, "highest_NQR_line_MHz": 0.153}, "H18": {"Vzz_1e21_V_per_m2": 2.78, "asymmetry": 0.03, "isotope": "2H", "quadrupole_coupling_size_MHz": 0.192, "highest_NQR_line_MHz": 0.145}, "H19": {"Vzz_1e21_V_per_m2": 2.88, "asymmetry": 0.06, "isotope": "2H", "quadrupole_coupling_size_MHz": 0.199, "highest_NQR_line_MHz": 0.153}, "H20": {"Vzz_1e21_V_per_m2": 2.78, "asymmetry": 0.02, "isotope": "2H", "quadrupole_coupling_size_MHz": 0.192, "highest_NQR_line_MHz": 0.145}, "O1": {"Vzz_1e21_V_per_m2": 15.3, "asymmetry": 0.91, "Vzz_axis": "at 40° to the line to its nearest atom, an H", "isotope": "17O", "quadrupole_coupling_size_MHz": 9.45, "highest_NQR_line_MHz": 2.53}, "O2": {"Vzz_1e21_V_per_m2": 14.9, "asymmetry": 0.69, "Vzz_axis": "at 45° to the line to its nearest atom, an H", "isotope": "17O", "quadrupole_coupling_size_MHz": 9.24, "highest_NQR_line_MHz": 2.57}}}, "structure": {"cell": {"a": 6.122, "b": 10.753, "c": 11.197, "alpha": 101.13, "beta": 104.16, "gamma": 103.27}, "sites": [["C", "2i", 0.0374, 0.234, 0.0777], ["C", "2i", 0.0506, 0.3791, 0.6078], ["C", "2i", 0.065, 0.3248, 0.9898], ["C", "2i", 0.0703, 0.9454, 0.7683], ["C", "2i", 0.0882, 0.4396, 0.3136], ["C", "2i", 0.1127, 0.0347, 0.6957], ["C", "2i", 0.1287, 0.5607, 0.3992], ["C", "2i", 0.1275, 0.6233, 0.7814], ["C", "2i", 0.1568, 0.712, 0.1234], ["C", "2i", 0.1711, 0.761, 0.8694], ["C", "2i", 0.209, 0.8609, 0.7903], ["C", "2i", 0.2674, 0.4395, 0.7002], ["C", "2i", 0.2987, 0.0426, 0.6436], ["C", "2i", 0.3032, 0.5598, 0.7859], ["C", "2i", 0.3714, 0.7114, 0.0777], ["C", "2i", 0.3925, 0.7994, 0.9867], ["C", "2i", 0.3928, 0.8693, 0.7354], ["C", "2i", 0.4395, 0.9585, 0.6638], ["H", "2i", 0.0068, 0.1318, 0.0235], ["H", "2i", 0.0018, 0.0992, 0.6797], ["H", "2i", 0.0754, 0.0569, 0.1925], ["H", "2i", 0.1286, 0.7728, 0.5384], ["H", "2i", 0.1015, 0.4276, 0.044], ["H", "2i", 0.1366, 0.6445, 0.184], ["H", "2i", 0.1833, 0.8117, 0.1823], ["H", "2i", 0.2001, 0.2584, 0.1561], ["H", "2i", 0.2161, 0.3196, 0.9555], ["H", "2i", 0.2288, 0.393, 0.3231], ["H", "2i", 0.2279, 0.1726, 0.5563], ["H", "2i", 0.2975, 0.6075, 0.4723], ["H", "2i", 0.3577, 0.6095, 0.0306], ["H", "2i", 0.4073, 0.3927, 0.7047], ["H", "2i", 0.4171, 0.9017, 0.0383], ["H", "2i", 0.4204, 0.0383, 0.3799], ["H", "2i", 0.4735, 0.6037, 0.8574], ["H", "2i", 0.4501, 0.1982, 0.0434], ["H", "2i", 0.5013, 0.803, 0.7477], ["H", "2i", 0.4683, 0.2535, 0.8413], ["O", "2i", 0.0249, 0.261, 0.526], ["O", "2i", 0.3519, 0.1292, 0.5748]], "relaxed_in": "r²SCAN+rVV10", "starting_structure": "a measured one from the Crystallography Open Database"}, "ground_state": {"method": "r²SCAN+rVV10", "program": "dft", "energy_above_hull_meV_per_atom": 132, "magnetic_order": "none"}, "notes_on_the_results": {"notes": ["By Löwdin's projections, O1's p orbital along the axis of Vzz holds 1.34 electrons, and the two across it 1.76 each on average; O2's p orbital along the axis of Vzz holds 1.33 electrons, and the two across it 1.77 each on average. These counts move charge from anions to cations, so they compare only between sites with like neighbours, and to about 0.03 electron. In our tests such counts followed large changes of a gradient, but not always those of about 10%.", "Where the asymmetry is near 1, Vzz's sign and axis say little."]}, "run_times": {"this_property": ["r²SCAN+rVV10 single point with electric field gradients (80 atoms, 72 k-points): 31 s on 16 vCPUs (Intel Xeon).", "r²SCAN+rVV10 single point (80 atoms, 72 k-points): 49 s on 16 vCPUs (Intel Xeon).", "Together these used 21 vCPU-minutes."]}}